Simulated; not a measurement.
{"molecule": "OsI3", "what": "How osmium triiodide ionises, takes up an electron and breaks into ions, in the gas", "formula": "I3Os", "about": "Each species is calculated as one molecule in vacuum, in its lowest form found. Molecules are chosen to fill series, and some have never been made.", "series": ["The ions of MI3, in the gas", "The ions of OsX3, in the gas", "The ions of OsIₙ, in the gas", "Ions by the loss of I from MI3, in the gas", "Ions by the loss of X from OsX3, in the gas", "Ions by the loss of I from OsIₙ, in the gas"], "method": {"program": "PySCF 2.15.1, with density fitting. Our own code converges most of its orbitals, by direct minimisation, moves the atoms, and does some of its sums in a faster order.", "structures": "Relaxed in ωB97X-D3(BJ) and def2-TZVP (def2-SVP on C and H past 12 atoms), with core potentials beyond Kr, and with diffuse s and p functions for an anion. Differences of its forces gave the harmonic vibrations. Hirshfeld's charges and spins rest on spherical, spin-restricted Hartree–Fock atoms in their ground configurations, with fractional fillings.", "search": "A neutral's shapes, conformers and spins were searched with the learned potential OrbMol-v2, and then with DFT. Each ion was relaxed in its likely spins, first in def2-SVP, from the neutral's structure, from forms that the potential proposed and, with up to 8 atoms, from stretched and bent ones. It's the lowest form that any start reached, even if its bonds changed. Other isomers weren't searched for, and may lie lower.", "energies": "Differences of single points on those structures, with all electrons and scalar relativity (X2C), in x2c-TZVPPall with diffuse s, p and d functions (on H, x2c-TZVPall with a diffuse s). Each electronic state is the lowest found in ωB97X-D3(BJ), and the other methods start from it. Open shells are unrestricted, and so is a singlet where that was found to lower it. The main method is ωB97M-V, whose VV10 term is added after convergence, and B2GP-PLYP is a double hybrid. Each species has the spin that is lowest in ωB97M-V, unless all three other functionals put another lower. PBE0, and r²SCAN more so, tend to spread a hole or an extra electron too widely, which makes such ions too stable. An anion counts only if it holds its electron, in ωB97M-V and at its own structure, since the energy of one that doesn't depends on the basis.", "CCSD(T)": "On BHandHLYP's determinant of the same state, in x2c-QZVPPall with diffuse s to f functions (on H, x2c-TZVPPall with diffuse s and p). The empty orbitals are cut to the natural ones with fillings over about 10⁻⁴, and MP2 adds the rest. The valence is correlated, with the outer core of groups 1 to 12 and the filled d shell of groups 13 and 14. It isn't extrapolated to a complete basis.", "shared_terms": "Every method's value includes the same spin–orbit shift, from two-component X2C with Boettger's screening, in a split-valence basis, with 30% exact and 70% non-collinear Slater exchange, whose spin part is scaled where a transition metal's spin would otherwise change. In tests that scaling itself lowered a state by up to 0.14 eV (2% of an ionisation energy), and which states had it isn't recorded. The shift can also miss much of a degenerate level's lowering, which matters most in small radicals of heavy metals. Adiabatic values and thresholds are for 0 K, with the same unscaled zero-point energies. Vertical ones have none. An affinity is positive where the anion lies below the neutral."}, "checks_against_measurements": ["On 24 measured vertical ionisation energies of transition metals' compounds (d⁰ and d¹⁰ halides and oxides, metallocenes and two carbonyls), ωB97M-V is off by a mean of 0.22 eV (2.3%), which passes the limit of 5% that was set beforehand, as do its trends. It had no case like this one, so this counts as unchecked.", "On 23 measured adiabatic ionisation energies of transition metals' compounds (small oxides, carbonyls, Cp compounds and three monofluorides), ωB97M-V is off by a mean of 0.22 eV (2.9%), which passes the limit of 5% that was set beforehand, as do its trends. It had no case like this one, so this counts as unchecked.", "On 36 measured adiabatic electron affinities of transition metals' compounds (mostly oxides and carbonyls, with only two halides), ωB97M-V is off by a mean of 0.20 eV (9.8%), which passes the limit of 12% that was set beforehand, as do its trends. It had no case like this one, so this counts as unchecked.", "On 14 measured vertical detachment energies (two thirds of them of metal halides' closed-shell anions), ωB97M-V is off by a mean of 0.13 eV (2.7%), but that is too few to judge. It gave no value for 1 more. Its mean signed error is -2.0%, and its largest is 0.22 eV. Its differences between related molecules are 17% off, and 5 of the 5 that are clearly not zero have the right sign. The other methods' mean errors are PBE0-D3(BJ) 11.1% on 14, r²SCAN-D4 15.0% on 14, B2GP-PLYP-D3(BJ) 5.4% on 14, CCSD(T) 1.2% on 14.", "On 16 measured thresholds of dissociative ionisation (of halomethanes, three hydrides and three carbonyls), ωB97M-V is off by a mean of 0.25 eV (2.1%), which passes the limit of 3% that was set beforehand, as do its trends. It had no case like this one, so this counts as unchecked.", "Vertical affinities and the other thresholds have no check of their own."], "check_of_the_search": "120 of these molecules, of up to 25 atoms, were drawn at random and calculated again from other starts, with twice the search. Of 63 main-group ones, 59 kept their ionisation energies and adiabatic affinity within 0.05 eV (about 0.5% of an ionisation energy), and in 1 a value changed by over 0.2 eV or only one search found the ion. Of 57 with a transition metal, 54 kept their ionisation energies and adiabatic affinity within 0.05 eV (about 0.5% of an ionisation energy), and in none a value changed by over 0.2 eV or only one search found the ion.", "check_in_a_second_code": "Psi4 1.11 repeated ωB97M-V's single points for 56 small molecules drawn at random, from its own first guess and with no search for the electronic state. Of 99 adiabatic ionisation energies and affinities, 88 agree within 0.02 eV (about 0.2% of an ionisation energy, or 1% of an affinity), and 9 differ by over 0.1 eV. In 8 of those Psi4's total energies are the higher, as they would be if it stopped in a higher state. The median difference is 0.3 meV. ", "doubts": ["ωB97X-D3(BJ)'s bonds from iodine to heavy atoms are often 1 to 2% shorter than PBE0-D3(BJ)'s, and probably too short and stiff. We estimate that this lowers every method's vertical affinity and detachment energy by about 0.05 eV for each iodine, and by up to 0.3 eV (10 to 17%) in SnI4.", "Some of these results are doubtful; see the notes after them."], "ionisation": {"vertical_ionisation_energy": {"eV": {"ωB97M-V": 8.43, "PBE0-D3(BJ)": 8.08, "r²SCAN-D4": 7.99, "B2GP-PLYP-D3(BJ)": 8.02, "CCSD(T)": 8.18}, "agreement": "They agree on its sign, and span 0.44 eV (5% of ωB97M-V's).", "of_which_eV": {"spin–orbit": -0.05}}, "adiabatic_ionisation_energy": {"eV": {"ωB97M-V": 8.2, "PBE0-D3(BJ)": 7.91, "r²SCAN-D4": 7.75, "B2GP-PLYP-D3(BJ)": 7.65, "CCSD(T)": 7.89}, "agreement": "They agree on its sign, and span 0.55 eV (7% of ωB97M-V's).", "of_which_eV": {"zero-point": 0.01, "spin–orbit": -0.06}}, "the_ion's_relaxation_from_the_neutral's_structure_in_ωB97M-V_eV": -0.22, "the_orbital_that_is_emptied_in_ωB97M-V": {"percent_on": {"Os 5d": 85, "Os 6s": 13}, "rms_radius_Å": 1.2, "without_that_electron_it_is_a": "quintet"}}, "attachment": {"vertical_electron_affinity": {"eV": {"ωB97M-V": 2.9, "PBE0-D3(BJ)": 2.68, "r²SCAN-D4": 2.52, "B2GP-PLYP-D3(BJ)": 2.56, "CCSD(T)": 2.72}, "agreement": "They agree on its sign, and span 0.38 eV (13% of ωB97M-V's).", "of_which_eV": {"spin–orbit": -0.08}}, "adiabatic_electron_affinity": {"eV": {"ωB97M-V": 3.4, "PBE0-D3(BJ)": 3.1, "r²SCAN-D4": 2.94, "B2GP-PLYP-D3(BJ)": 3.0, "CCSD(T)": 3.22}, "agreement": "They agree on its sign, and span 0.46 eV (14% of ωB97M-V's).", "of_which_eV": {"zero-point": 0.01, "spin–orbit": -0.09}}, "anion's_vertical_detachment_energy": {"eV": {"ωB97M-V": 3.79, "PBE0-D3(BJ)": 3.43, "r²SCAN-D4": 3.33, "B2GP-PLYP-D3(BJ)": 3.49, "CCSD(T)": 3.56}, "agreement": "They agree on its sign, and span 0.46 eV (12% of ωB97M-V's).", "of_which_eV": {"spin–orbit": -0.03}}, "the_ion's_relaxation_from_the_neutral's_structure_in_ωB97M-V_eV": -0.5, "the_extra_electron's_orbital_in_the_relaxed_anion_in_ωB97M-V": {"percent_on": {"Os 5d": 86, "Os 6s": 14}, "rms_radius_Å": 1.3, "without_that_electron_it_is_a": "sextet"}}, "breaking": {"a_threshold_is": "The least energy that an electron has to bring, for two parts at rest in their lowest forms. An ion can appear later than that, since no barrier or rate of breaking is calculated, and attachment happens only at the molecule's resonances, which aren't calculated either. A negative threshold means that the step gives out energy. To break a bond into neutrals or an ion pair, an electron usually has to excite the molecule first, which can take several eV more than the energy given. Only the breaks that are listed were calculated, and another, such as one within a ligand or the loss of H2 or HX, may need less.", "breaks": [{"parts": [{"species": "OsI2", "name": "osmium diiodide", "spins": {"OsI2": "quintet", "OsI2⁺": "sextet", "OsI2⁻": "quartet"}, "in_ωB97M-V_eV": {"adiabatic ionisation energy": 8.9, "adiabatic electron affinity": 2.88}}, {"species": "I", "name": "iodine atom", "spins": {"I": "doublet", "I⁺": "triplet", "I⁻": "singlet"}, "in_ωB97M-V_eV": {"adiabatic ionisation energy": 10.32, "adiabatic electron affinity": 2.92}}], "thresholds": [{"bond dissociation energy at 0 K": "OsI3 → OsI2 + I", "eV": {"ωB97M-V": 1.79, "PBE0-D3(BJ)": 2.27, "r²SCAN-D4": 2.48, "B2GP-PLYP-D3(BJ)": 2.35, "CCSD(T)": 2.03}, "agreement": "They agree on its sign, and span 0.69 eV (39% of ωB97M-V's).", "of_which_eV": {"zero-point": -0.02, "spin–orbit": -0.17}}, {"dissociative ionisation": "e⁻ + OsI3 → OsI2⁺ + I + 2 e⁻", "eV": {"ωB97M-V": 10.69, "PBE0-D3(BJ)": 10.66, "r²SCAN-D4": 10.73, "B2GP-PLYP-D3(BJ)": 10.84, "CCSD(T)": 10.59}, "agreement": "They agree on its sign, and span 0.25 eV (2% of ωB97M-V's).", "of_which_eV": {"zero-point": -0.02, "spin–orbit": -0.21}, "dissociation_energy_of_OsI3⁺_into_these_in_ωB97M-V_eV": 2.49}, {"dissociative ionisation": "e⁻ + OsI3 → OsI2 + I⁺ + 2 e⁻", "eV": {"ωB97M-V": 12.11, "PBE0-D3(BJ)": 12.63, "r²SCAN-D4": 12.86, "B2GP-PLYP-D3(BJ)": 12.62, "CCSD(T)": 12.29}, "agreement": "They agree on its sign, and span 0.75 eV (6% of ωB97M-V's).", "of_which_eV": {"zero-point": -0.02, "spin–orbit": -0.38}, "dissociation_energy_of_OsI3⁺_into_these_in_ωB97M-V_eV": 3.91}, {"dissociative attachment": "e⁻ + OsI3 → OsI2⁻ + I", "eV": {"ωB97M-V": -1.09, "PBE0-D3(BJ)": -0.54, "r²SCAN-D4": -0.36, "B2GP-PLYP-D3(BJ)": -0.53, "CCSD(T)": -0.84}, "agreement": "They agree on its sign, and span 0.73 eV (67% of ωB97M-V's).", "of_which_eV": {"zero-point": -0.02, "spin–orbit": -0.3}, "dissociation_energy_of_OsI3⁻_into_these_in_ωB97M-V_eV": 2.3}, {"dissociative attachment": "e⁻ + OsI3 → OsI2 + I⁻", "eV": {"ωB97M-V": -1.14, "PBE0-D3(BJ)": -0.7, "r²SCAN-D4": -0.53, "B2GP-PLYP-D3(BJ)": -0.56, "CCSD(T)": -0.91}, "agreement": "They agree on its sign, and span 0.61 eV (54% of ωB97M-V's).", "of_which_eV": {"zero-point": -0.02, "spin–orbit": 0.13}, "dissociation_energy_of_OsI3⁻_into_these_in_ωB97M-V_eV": 2.26}, {"ion pair": "e⁻ + OsI3 → OsI2⁺ + I⁻ + e⁻", "eV": {"ωB97M-V": 7.77, "PBE0-D3(BJ)": 7.69, "r²SCAN-D4": 7.73, "B2GP-PLYP-D3(BJ)": 7.92, "CCSD(T)": 7.65}, "agreement": "They agree on its sign, and span 0.27 eV (3% of ωB97M-V's).", "of_which_eV": {"zero-point": -0.02, "spin–orbit": 0.1}}]}], "notes": ["In ωB97M-V the lowest dissociative ionisation here is e⁻ + OsI3 → OsI2⁺ + I + 2 e⁻, at 10.69 eV. It's the lowest in the other methods too.", "In ωB97M-V the lowest dissociative attachment here is e⁻ + OsI3 → OsI2 + I⁻, at -1.14 eV. It's the lowest in the other methods too."]}, "structures": [{"species": "OsI3", "spin": "quartet", "⟨S²⟩_in_ωB97M-V": 3.78, "spins_relaxed": ["doublet", "quartet", "sextet"], "electronic_energies_of_other_low_spins_over_this_one_eV": {"sextet": {"ωB97M-V": 0.34, "PBE0-D3(BJ)": 0.27, "r²SCAN-D4": 0.35, "B2GP-PLYP-D3(BJ)": 0.44}, "doublet": {"ωB97M-V": 0.54, "PBE0-D3(BJ)": 0.51, "r²SCAN-D4": 0.56, "B2GP-PLYP-D3(BJ)": 0.49}}, "starts_relaxed": {"by the learned potential": 54, "by DFT": 16}, "in_ωB97X-D3(BJ)": {"parts": [{"part": "Os", "count": 1, "Hirshfeld_charge_e": 0.11, "Hirshfeld_spin": 2.23}, {"part": "I", "count": 1, "distances_Å": {"Os–I": 2.467}, "Hirshfeld_charge_e": 0.02, "Hirshfeld_spin": 0.26}, {"part": "I", "count": 2, "distances_Å": {"Os–I": 2.507}, "Hirshfeld_charge_e": -0.06, "Hirshfeld_spin": 0.26}], "angles_degrees": {"I–Os–I": [107, 147]}, "zero_point_energy_eV": 0.051, "harmonic_wavenumbers_cm⁻¹": "26 50 51 189 248 256", "atoms_Å": "Os 0.000 0.000 0.000; I -0.551 1.284 -2.033; I -2.030 0.078 1.469; I 2.349 -0.827 -0.284"}}, {"species": "OsI3⁺", "spin": "triplet", "⟨S²⟩_in_ωB97M-V": 2.02, "spins_relaxed": ["singlet", "triplet", "quintet"], "electronic_energies_of_other_low_spins_over_this_one_eV": {"quintet": {"ωB97M-V": 0.23, "PBE0-D3(BJ)": 0.18, "r²SCAN-D4": 0.26, "B2GP-PLYP-D3(BJ)": 0.37}, "singlet": {"ωB97M-V": 0.36, "PBE0-D3(BJ)": 0.32, "r²SCAN-D4": 0.27, "B2GP-PLYP-D3(BJ)": 0.28, "note": "This is a mixture of spins (⟨S²⟩ is 1.04 in ωB97M-V), so the pure singlet's gap may differ much. It's probably about twice as large."}}, "starts_relaxed": {"by the learned potential": 54, "by DFT": 22}, "in_ωB97X-D3(BJ)": {"parts": [{"part": "Os", "count": 1, "Hirshfeld_charge_e": 0.16, "Hirshfeld_spin": 1.48}, {"part": "I", "count": 3, "distances_Å": {"Os–I": 2.417}, "Hirshfeld_charge_e": 0.28, "Hirshfeld_spin": 0.17}], "angles_degrees": {"I–Os–I": [120]}, "zero_point_energy_eV": 0.06, "harmonic_wavenumbers_cm⁻¹": "36 59 60 218 296 296", "atoms_Å": "Os 0.000 0.000 0.000; I -0.432 1.499 -1.846; I -1.699 -0.367 1.679; I 2.130 -1.131 0.168"}}, {"species": "OsI3⁻", "spin": "quintet", "⟨S²⟩_in_ωB97M-V": 6.02, "spins_relaxed": ["singlet", "triplet", "quintet"], "electronic_energies_of_other_low_spins_over_this_one_eV": {"triplet": {"ωB97M-V": 0.51, "PBE0-D3(BJ)": 0.52, "r²SCAN-D4": 0.52, "B2GP-PLYP-D3(BJ)": 0.42}}, "starts_relaxed": {"by the learned potential": 54, "by DFT": 22}, "in_ωB97X-D3(BJ)": {"parts": [{"part": "Os", "count": 1, "Hirshfeld_charge_e": -0.01, "Hirshfeld_spin": 3.1}, {"part": "I", "count": 3, "distances_Å": {"Os–I": 2.605}, "Hirshfeld_charge_e": -0.33, "Hirshfeld_spin": 0.3}], "angles_degrees": {"I–Os–I": [120]}, "zero_point_energy_eV": 0.041, "harmonic_wavenumbers_cm⁻¹": "31 32 51 154 194 194", "atoms_Å": "Os 0.000 0.000 0.000; I -0.682 1.093 -2.265; I -1.718 -0.114 1.956; I 2.394 -0.980 0.314"}}], "notes_on_the_results": {"doubts": ["The spin–orbit shift, which is only rough for a transition metal's ions, is 0.38 eV for e⁻ + OsI3 → OsI2 + I⁺ + 2 e⁻."]}, "run_times": ["search over shapes, conformers and spins, with the learned potential OrbMol-v2, 2 runs (3 to 4 atoms): 15 to 16 s each on 4 vCPUs (AMD EPYC).", "ωB97X-D3(BJ) relaxations of a neutral species, with its vibrations, and its single points in four functionals and with spin–orbit coupling, and its ions at that structure, its Hartree–Fock orbitals and its dipole in small fields, in PySCF, 2 runs (3 to 4 atoms): 866 to 2,692 s each on 8 vCPUs (AMD EPYC, Intel Xeon).", "CCSD(T) in a quadruple-zeta basis, in PySCF, 6 runs (4 atoms): 1,006 to 1,938 s each on 16 vCPUs (AMD EPYC).", "search over the ions' shapes, conformers and spins, with the learned potential OrbMol-v2, 2 runs (3 to 4 atoms): 21 to 24 s each on 4 vCPUs (AMD EPYC).", "ωB97X-D3(BJ) relaxations of a cation, with its vibrations, and its single points in four functionals and with spin–orbit coupling, in PySCF, 2 runs (3 to 4 atoms): 867 to 2,194 s each on 8 vCPUs (AMD EPYC).", "ωB97X-D3(BJ) relaxations of an anion, with its vibrations, and its single points in four functionals and with spin–orbit coupling, in PySCF, 2 runs (3 to 4 atoms): 815 to 3,145 s each on 8 vCPUs (AMD EPYC, Intel Xeon).", "CCSD(T) in a quadruple-zeta basis, in PySCF, 6 runs (3 atoms): 328 to 709 s each on 8 vCPUs (AMD EPYC, Intel Xeon).", "ωB97X-D3(BJ) relaxations of a neutral species, with its vibrations, and its single points in four functionals and with spin–orbit coupling, and its ions at that structure, its Hartree–Fock orbitals and its dipole in small fields, in PySCF (1 atoms): 43 s on 4 vCPUs (AMD EPYC).", "CCSD(T) in a quadruple-zeta basis, in PySCF, 3 runs (1 atoms): 11 to 45 s each on 4 vCPUs (AMD EPYC).", "ωB97X-D3(BJ) relaxations of a cation, with its vibrations, and its single points in four functionals and with spin–orbit coupling, in PySCF (1 atoms): 61 s on 4 vCPUs (AMD EPYC).", "ωB97X-D3(BJ) relaxations of an anion, with its vibrations, and its single points in four functionals and with spin–orbit coupling, in PySCF (1 atoms): 39 s on 4 vCPUs (AMD EPYC)."]}